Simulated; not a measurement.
{"formula": "Y5Ni2As", "space_group": "I4/mcm", "property": "relaxed structure and formation energy", "method": {"name": "r²SCAN", "program": "dft", "known_error": "On alloys and other crystals with few anions or none in our tests, it missed measured formation enthalpies by 0.05 eV per atom and volumes by 1.5% on average. Its competing phases and elements may have used any of our builds. Put on one zero, their energies agreed within 0.13 meV per atom in nine of ten, but about one magnetic run in fifty ended in another state."}, "notes": ["A learned potential took the relaxation's first steps, and DFT finished it. No distortion of lower symmetry was looked for, except any that an order of spins or orbitals brings, so the crystal may be unstable against one.", "The hull is built from a list of measured and predicted phases of these elements, in the same method. Most of those were relaxed by a learned potential and then loosely by DFT, which in a few left the potential's cell as it was.", "In our tests the cohesive energies of 22 transition metals missed by 0.4 eV per atom on average, and a compound carries its elements' errors in proportion.", "The states at the Fermi level are averaged over about 0.1 eV.", "A label such as Y1 counts that element's sites, in the structure's order.", "The formation energy is relative to hcp Y (ferromagnetic in r²SCAN, unlike the real metal; the moments lower that metal by about 40 meV per Y atom), ferromagnetic fcc Ni and black As (not its usual form).", "Our list of phases has no other structure of this formula, so none was compared."], "structure": {"cell": {"a": 7.55, "c": 12.936}, "sites": [["Y", "4c", 0, 0, 0], ["Y", "16l", 0.1589, 0.6589, 0.141], ["Ni", "8h", 0.3703, 0.8703, 0], ["As", "4a", 0, 0, 0.25]], "relaxed_in": "r²SCAN", "before_relaxation": {"source": "a guess, made by putting other elements into another crystal's structure, and relaxing or resizing it with learned potentials", "space_group": "I4/mcm", "cell": {"a": 7.48, "c": 13.18}, "sites": [["Y", "4c", 0, 0, 0], ["Y", "16l", 0.1592, 0.6592, 0.1419], ["Ni", "8h", 0.3705, 0.8705, 0], ["As", "4a", 0, 0, 0.25]]}}, "values": {"formation_energy_eV_per_atom": -0.591, "energy_above_hull_meV_per_atom": 59, "cohesive_energy_eV_per_atom": 4.69, "band_gap_eV": 0.0, "states_at_fermi_level_per_eV_per_atom": 0.78, "unenhanced_sommerfeld_coefficient_mJ_per_K2_per_mol_of_atoms": 1.83, "density_g_per_cm3": 5.74, "volume_Å3_per_atom": 23.04, "magnetic_order": "none", "dimensions_of_bonding": 3, "is_polar": false, "nearest_neighbours_Å": {"Ni–Ni": 2.77, "Y–Ni": 2.85, "Y–As": 3.17}, "neighbours": {"Y1": "4 Ni at 2.96 Å, 2 As at 3.23 Å and 8 Y at 3.38 Å", "Y2": "3 Ni (2 at 2.85 and 1 at 2.90 Å), 2 As at 3.17 Å and 7 Y at 3.38 to 3.70 Å", "Ni": "1 Ni at 2.77 Å and 8 Y (4 at 2.85, 2 at 2.90 and 2 at 2.96 Å)", "As": "10 Y (8 at 3.17 and 2 at 3.23 Å)"}, "lowest_mixture_of_other_formulas": [{"formula": "Y3Ni", "space_group": "Pnma", "share_of_atoms": 0.5, "formation_energy_eV_per_atom": -0.206, "structure_is_from": "the Materials Project"}, {"formula": "YAs", "space_group": "Fm-3m", "share_of_atoms": 0.25, "formation_energy_eV_per_atom": -1.816, "structure_is_from": "the Materials Project"}, {"formula": "YNi", "space_group": "Pnma", "share_of_atoms": 0.25, "formation_energy_eV_per_atom": -0.374, "structure_is_from": "the Materials Project"}], "energy_above_that_mixture_meV_per_atom": 59}, "notes_on_the_results": {"notes": ["The relaxed crystal is itself among the listed phases, one built by analogy with a form of Y₅Ni₂Bi.", "No lower state came from starting with parallel or opposed spins."]}, "run_times": {"relaxation_and_ground_state": ["The learned potential PET-OMat, first guess at the structure, which DFT may not use (16 atoms): 9 s on 4 vCPUs (AMD EPYC).", "r²SCAN single point, 3 runs (16 atoms): from 20 s (5×5×5 k-mesh, light settings) to 38 s (245 k-points) on 4 vCPUs (Intel Xeon), summing to 93 s.", "r²SCAN single point, 8 runs (16 atoms, 5×5×5 k-mesh, spin-polarised, light settings): 9 s to 1.9 min each on 16 vCPUs (Intel Xeon), summing to 4.8 min.", "r²SCAN relaxation (16 atoms, 5×5×5 k-mesh, 5 steps): 15 s on 16 vCPUs (Intel Xeon).", "r²SCAN single point with band energies (16 atoms, 147 k-points, bands at 70 k-points): 13 s on 16 vCPUs (Intel Xeon).", "Together these used 91 vCPU-minutes."]}}